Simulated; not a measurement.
{"formula": "C2H6O2", "space_group": "P2_12_12_1", "property": "Bader charges", "method": {"name": "r²SCAN+rVV10, with Bader's analysis of the density", "program": "our DFT code", "known_error": "In our tests on over 100 crystals, our DFT code's and VASP's mean charges of an element differed by 0.01 e in the median, and by about 0.3 e at most, in perchlorates, where our DFT code's match a calculation with all the electrons."}, "notes": ["Sites are numbered by element in the order of the structure's list, and are given only where an element's atoms differ by 0.05 e or more.", "A Bader charge is not an oxidation state: in a salt it's usually smaller, and in an alloy it also counts how the atoms share the space.", "Our own script averages the atoms' charges, and gives any maximum of the density on a bond between two like atoms of a non-metal or metalloid to those atoms.", "The remaining notes are on the crystal's structure and ground state.", "In a crystal of molecules, the gap in r²SCAN+rVV10 was typically 35 to 45% narrower than by G₀W₀ in our tests."], "values": {"mean_charges_e": {"C": 0.51, "H": 0.23, "O": -1.21}, "charges_of_unlike_sites_e": {"H1": 0.03, "H2": 0.64, "H3": 0.03, "H4": 0.03, "H5": 0.64, "H6": 0.03}, "mean_basin_volumes_Å3": {"C": 7.3, "H": 4.8, "O": 15.2}}, "structure": {"cell": {"a": 4.803, "b": 6.724, "c": 9.124}, "sites": [["C", "4a", 0.0257, -0.0099, 0.3712], ["C", "4a", 0.1009, 0.9786, 0.5315], ["H", "4a", 0.0122, 0.8437, 0.5798], ["H", "4a", 0.0934, 0.6014, 0.8026], ["H", "4a", 0.1069, 0.8591, 0.3144], ["H", "4a", 0.122, 0.1219, 0.3224], ["H", "4a", 0.1612, 0.3726, 0.6228], ["H", "4a", 0.1717, 0.0289, 0.0421], ["O", "4a", 0.0054, 0.649, 0.894], ["O", "4a", 0.2318, 0.5056, 0.6502]], "relaxed_in": "r²SCAN+rVV10", "starting_structure": "a measured one from the Crystallography Open Database"}, "ground_state": {"method": "r²SCAN+rVV10", "program": "our DFT code", "energy_above_hull_meV_per_atom": 157, "magnetic_order": "none"}, "notes_on_the_results": {"notes": ["The remaining notes are on the crystal's structure and ground state.", "Its volume ends 8% smaller than in the measured structure from which it began. The calculation leaves out thermal and zero-point expansion."]}, "run_times": {"this_property": ["Our DFT code, r²SCAN+rVV10 single point with Bader charges (40 atoms, 120 k-points): 22 s on 16 vCPUs (Intel Xeon)."]}}